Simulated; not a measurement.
{"formula": "Mg2NiCu", "space_group": "Fm-3m", "property": "relaxed structure and formation energy", "method": {"name": "r²SCAN", "program": "dft", "known_error": "On alloys and other crystals with few anions or none in our tests, it missed measured formation enthalpies by 0.05 eV per atom and volumes by 1.5% on average. Its competing phases and elements may have used any of our builds. Put on one zero, their energies agreed within 0.13 meV per atom in nine of ten, but about one magnetic run in fifty ended in another state."}, "notes": ["A learned potential took the relaxation's first steps, and DFT finished it. No distortion of lower symmetry was looked for, except any that an order of spins or orbitals brings, so the crystal may be unstable against one.", "The hull is built from a list of measured and predicted phases of these elements, in the same method. Most of those were relaxed by a learned potential and then loosely by DFT, which in a few left the potential's cell as it was.", "In our tests the cohesive energies of 22 transition metals missed by 0.4 eV per atom on average, and a compound carries its elements' errors in proportion.", "The states at the Fermi level are averaged over about 0.1 eV.", "The formation energy is relative to hcp Mg, ferromagnetic fcc Ni and fcc Cu.", "Our list of phases has no other structure of this formula, so none was compared."], "values": {"formation_energy_eV_per_atom": -0.065, "energy_above_hull_meV_per_atom": 66, "cohesive_energy_eV_per_atom": 3.06, "band_gap_eV": 0.0, "states_at_fermi_level_per_eV_per_atom": 0.41, "unenhanced_sommerfeld_coefficient_mJ_per_K2_per_mol_of_atoms": 0.96, "density_g_per_cm3": 4.92, "volume_Å3_per_atom": 14.41, "magnetic_order": "none", "dimensions_of_bonding": 3, "is_polar": false, "nearest_neighbours_Å": {"Mg–Cu": 2.66, "Mg–Ni": 2.66}, "neighbours": {"Mg": "4 Ni at 2.66 Å, 4 Cu at 2.66 Å and 6 Mg at 3.07 Å", "Ni": "8 Mg at 2.66 Å and 6 Cu at 3.07 Å", "Cu": "8 Mg at 2.66 Å and 6 Ni at 3.07 Å"}, "lowest_mixture_of_other_formulas": [{"formula": "Mg4NiCu", "space_group": "P6_222", "share_of_atoms": 0.5, "formation_energy_eV_per_atom": -0.113, "structure_is_from": "the Materials Project"}, {"formula": "Mg2NiCu3", "space_group": "R-3m", "share_of_atoms": 0.333, "formation_energy_eV_per_atom": -0.137, "structure_is_from": "Alexandria"}, {"formula": "MgNi2", "space_group": "P6_3/mmc", "share_of_atoms": 0.167, "formation_energy_eV_per_atom": -0.167, "structure_is_from": "the Materials Project"}], "energy_above_that_mixture_meV_per_atom": 66}, "structure": {"cell": {"a": 6.133}, "sites": [["Mg", "8c", 0.25, 0.25, 0.25], ["Ni", "4a", 0, 0, 0], ["Cu", "4b", 0.5, 0.5, 0.5]], "relaxed_in": "r²SCAN", "before_relaxation": {"source": "a calculated one from the Alexandria database", "space_group": "Fm-3m", "cell": {"a": 6.197}, "sites": [["Mg", "8c", 0.25, 0.25, 0.25], ["Ni", "4a", 0, 0, 0], ["Cu", "4b", 0.5, 0.5, 0.5]]}}, "notes_on_the_results": {"notes": ["No lower state came from starting with parallel or opposed spins."]}, "run_times": {"relaxation_and_ground_state": ["The learned potential PET-OMat, first guess at the structure, which DFT may not use (4 atoms): 12 s on 4 vCPUs (AMD EPYC).", "r²SCAN single point, 7 runs: from 4 s (4 atoms, 8×8×8 k-mesh, spin-polarised, light settings) to 12 s (8 atoms, 256 k-points, spin-polarised, light settings) on 4 vCPUs (AMD EPYC), summing to 49 s.", "r²SCAN relaxation, 2 runs (4 atoms, 5 steps): 8 s (9×9×9 k-mesh) and 13 s (15×15×15 k-mesh) on 4 vCPUs (AMD EPYC).", "r²SCAN single point with band energies (4 atoms, 9×9×9 k-mesh, bands at 132 k-points): 6 s on 4 vCPUs (AMD EPYC).", "Together these used 5.9 vCPU-minutes."]}}